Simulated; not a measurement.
{"formula": "Cs4PaSe4", "space_group": "I-42m", "property": "magnetic ground state among collinear orders", "method": {"name": "r²SCAN+rVV10", "program": "dft", "known_error": "On compounds of Ce, Yb and the actinides in our tests, it told rightly whether a magnet has a net moment or is an antiferromagnet in 29 of 41, and gave moments to 30 of 43 that have no magnetic order. Its competing phases and elements may have used any of our builds. Put on one zero, their energies agreed within 0.13 meV per atom in nine of ten, but about one magnetic run in fifty ended in another state."}, "notes": ["The moments are spins alone, and a site's is that within a sphere whose radius is about 0.4 of its atom's shortest bond.", "The values with spin–orbit coupling rest on a further run, with no atom moved and the spins started along c. All the others leave it out.", "Few compounds of Pa have been made, so a missing competing phase is likelier than usual.", "A partly filled 5f shell has several states in r²SCAN, and a calculation can end in one that is up to 0.1 eV per atom above the lowest, with another gap and another ranking of the magnetic orders.", "The moments on protactinium are the spins alone, without the orbital moment, which opposes the spin and is usually as large or larger. The real moments on protactinium, and their order, may be quite different, or they may vanish.", "r²SCAN puts the filled 5f levels of protactinium too high and the empty ones too low, so the real gap may be much wider than r²SCAN's.", "With spin–orbit coupling a gap in r²SCAN+rVV10 is usually too narrow, so it needn't be nearer the real one than the gap without."], "caution": "Some of these results are doubtful; see the notes after them.", "structure": {"cell": {"a": 7.375, "c": 14.611}, "sites": [["Cs", "8i", 0.1937, 0.1937, 0.3554], ["Pa", "2a", 0, 0, 0], ["Se", "8i", 0.2093, 0.2093, 0.1094]], "relaxed_in": "r²SCAN+rVV10", "starting_structure": "a guess, made by putting other elements into a known structure and scaling its cell"}, "values": {"magnetic_order": "ferromagnetic", "kind_of_order_is_decided_in_this_method": false, "net_moment_μB_per_formula_unit": 1.0, "magnetisation_T": 0.029, "site_moments_μB": {"Pa": 0.79}, "with_spin_orbit": {"sizes_of_spin_moments_μB": {"Pa": 0.73}, "net_spin_moment_μB_per_formula_unit": 0.95}, "without_it_on_the_same_k_points": {"sizes_of_spin_moments_μB": {"Pa": 0.79}, "net_spin_moment_μB_per_formula_unit": 1.0}, "list_of_orders": [{"order": "spins opposed in none of the Pa–Pa pairs at 7.38 Å and all at 8.98 Å", "energy_meV_per_magnetic_atom": -0.1}, {"order": "parallel spins", "energy_meV_per_magnetic_atom": 0}, {"order": "spins opposed in half of the Pa–Pa pairs at 7.38 Å and half at 8.98 Å", "energy_meV_per_magnetic_atom": 0.1}, {"order": "spins opposed in all of the Pa–Pa pairs at 7.38 Å and half at 8.98 Å", "energy_meV_per_magnetic_atom": 0.2}]}, "ground_state": {"method": "r²SCAN+rVV10", "program": "dft", "energy_above_hull_meV_per_atom": 87}, "notes_on_the_results": {"notes": ["By their coarse meshes of k-points, the list's energies can be several meV off.", "The magnetic order is undecided, since the lowest states are too close to rank with confidence. One of them has opposed spins and no net moment, and the values are for another. The spins lie 7.4 Å or more apart and hardly couple, so they would be paramagnetic at all but the lowest temperatures.", "No state is clearly lower than this one, of those found from five collinear starts. The list's distances and energies, per Pa, are from rougher runs with fewer k-points, on the structure relaxed from parallel spins. With the full k-points, and relaxed only where that promised a gain, the best other state lies 0.1 meV per Pa lower. That is so slight that parallel spins are shown by convention. The list leaves out the state without moments, which lies at +474."]}}